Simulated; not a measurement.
{"formula": "YPuNBr3", "space_group": "C2/m", "property": "orbital make-up of the electronic states", "method": {"name": "r²SCAN+rVV10, with Löwdin's projections of the states", "program": "our DFT code", "known_error": "In our tests on 61 crystals, our DFT code and VASP agreed within 0.05 eV on a centre and 1 point on a share nine times in ten, but another choice of orbitals often changes a share by 10 to 60% of itself, and typically moves a centre by 0.1 eV, or by 0.3 for an early metal's d and 0.7 for a metal's p."}, "notes": ["Our DFT code projects the states on free atoms' orbitals, made orthogonal by Löwdin's method, and our own script averages over energy, so counts and shares are approximate.", "A shell's centre is the mean energy of the middle 80% of its filled states, over all its element's atoms, and its marks are the means around their 10% and 90% points. Its count includes its share of the bonds, so a formally empty shell has one too.", "What a shell has below the lowest energy that is counted, as in the 2s bands of N, O and F, is left out, so its count can be short.", "Energies are from the valence-band top, and states are counted down to −12 eV. A shell may have gaps between its marks, so its centre is a mean and needn't be a level. Weight in a distant band can pull a mark far out, and the centre too.", "In reality the 5f states of Pu are much changed by spin–orbit coupling and by correlation, which are left out, so their figures are only a rough guide.", "The shares of the highest filled and the lowest empty state are means over any states that are degenerate with them. Those within 0.3 eV can differ, since a flatter band nearby can outweigh that state.", "The rest of the states lies in shells that aren't named, such as most elements' outer s, or in no orbital, as between the atoms. Most metals' empty p shells aren't projected on, so their neighbours' counts and shares take in part of that weight.", "The d shells of Y and Pu are wide enough to take in part of the neighbours' states, so their weight in the filled states can be too high.", "These states are calculated without spin–orbit coupling, which would split Br 4p.", "The remaining notes are on the crystal's structure and ground state.", "A partly filled 5f shell has several states in r²SCAN, and a calculation can end in one that is up to 0.1 eV per atom above the lowest, with another gap and another ranking of the magnetic orders.", "r²SCAN puts the filled 5f levels of plutonium too high and the empty ones too low, so the real gap may be much wider than r²SCAN's, as it was by 1.5 to 2 eV in our tests of three dioxides.", "With spin–orbit coupling a gap in r²SCAN+rVV10 is usually too narrow, so it needn't be nearer the real one than the gap without.", "r²SCAN+rVV10 can choose the wrong magnetic order, or give one to a crystal that really has none."], "caution": "The crystal's structure or ground state is in some doubt; see the notes after the results.", "structure": {"cell": {"a": 16.92, "b": 3.889, "c": 11.074, "beta": 120.72}, "sites": [["Y", "4i", 0.0812, 0, 0.4547], ["Pu", "4i", 0.367, 0, 0.2147], ["N", "4i", 0.0729, 0, 0.6522], ["Br", "4i", 0.1593, 0, 0.0163], ["Br", "4i", 0.2763, 0, 0.3861], ["Br", "4i", 0.4475, 0, 0.757]], "relaxed_in": "r²SCAN+rVV10", "starting_structure": "a calculated one from the Open Quantum Materials Database"}, "values": {"filled_shells": {"Y 4d": {"electrons_per_atom": 1.5, "centre_eV": -3.72, "lower_mark_eV": -5.3, "upper_mark_eV": -2.2}, "Pu 6d": {"electrons_per_atom": 1.5, "centre_eV": -3.74, "lower_mark_eV": -5.1, "upper_mark_eV": -2.0}, "Pu 5f": {"electrons_per_atom": 5.2, "centre_eV": -0.82, "lower_mark_eV": -2.6, "upper_mark_eV": 0.0}, "N 2p": {"electrons_per_atom": 4.0, "centre_eV": -2.82, "lower_mark_eV": -4.1, "upper_mark_eV": -1.9}, "Br 4p": {"electrons_per_atom": 5.3, "centre_eV": -4.0, "lower_mark_eV": -5.3, "upper_mark_eV": -2.7}}, "shares_within_0.3_eV_of_the_valence_band_top_percent": {"Pu 5f": 89, "Br 4p": 4, "N 2p": 2, "Pu 6d": 2, "Y 4d": 1, "the rest": 1}, "shares_within_0.3_eV_of_the_conduction_band_bottom_percent": {"Pu 5f": 73, "Y 4d": 14, "Pu 6d": 4, "Br 4p": 4, "N 2p": 2, "the rest": 3}, "shares_of_the_highest_filled_state_percent": {"Pu 5f": 90, "Br 4p": 4, "Pu 6d": 2, "Y 4d": 2, "N 2p": 1, "the rest": 1}, "shares_of_the_lowest_empty_state_percent": {"Y 4d": 54, "Br 4p": 16, "Pu 6d": 15, "Pu 5f": 3, "N 2p": 1, "the rest": 12}}, "ground_state": {"method": "r²SCAN+rVV10", "program": "our DFT code", "energy_above_hull_meV_per_atom": 11, "magnetic_order": "antiferromagnetic"}, "notes_on_the_results": {"notes": ["The remaining notes are on the crystal's structure and ground state.", "The ground state's moments on plutonium are the spins alone, without the orbital moments that spin–orbit coupling brings. The real moments on plutonium, and their order, may be quite different, or they may vanish.", "Against the structure on which the magnetic orders were first compared, the lowest one's relaxation strains the crystal by up to 1.0% and shifts atoms by up to 0.05 Å."]}, "run_times": {"this_property": ["Our DFT code, r²SCAN+rVV10 single point with density of states (12 atoms, 8×8×8 k-mesh, 15×15×15 k-mesh for the density of states, spin-polarised): 6.0 min on 16 vCPUs (AMD EPYC)."]}}